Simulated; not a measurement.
{"title": "Selective deposition: the packing of a layer of CF₃COOH [trifluoroacetic acid] on bare Mo(110)", "series": [{"series": "Selective deposition: a layer of CF₃COOH [trifluoroacetic acid] on each surface", "what_changes": "the surface"}, {"series": "Selective deposition: a layer of each inhibitor on bare Mo(110)", "what_changes": "the inhibitor"}], "layer": "a layer of C₂OF₃ and O from CF₃COOH, held by C–Mo and O–Mo bonds", "equation": "CF₃COOH → C₂OF₃* + O* + ½ H₂", "notation": "A star marks what is bound to the surface. The bonds to the face that are named or listed are only those of each molecule's largest fragment.", "method": {"slab": "The slab was cut from the bulk crystal, with 4 atomic layers. The lowest 2 are held at the bulk's places. Its pattern was then repeated in a wider cell. For this record DFT relaxed all but the 44 held atoms of the slab's 88 (Mo₈₈), in a periodic cell of 12.96 by 13.34 Å at 117° (1.54 nm²) that is 25 Å high.", "dft": "Plane-wave PAW DFT, with a cutoff of 570 eV (around which the plane waves fade out), a 2×2 mesh of k-points shifted from Γ by 0.5 and 0.5 of a step, Gaussian smearing of 0.2 eV and a dipole correction. Each gas is one molecule in a box, at the same cutoff. Structures were converged on r²SCAN+rVV10's own forces, nearly always to 0.04 eV/Å, and to 0.1 unless a doubt says otherwise, by our optimiser, in which a learned potential only chooses the next point. Each energy is then a single point with a search for lower electronic states, magnetic ones included. The values in optB88-vdW, rev-vdW-DF2 and RPBE are such single points on r²SCAN+rVV10's structures, and not those methods' own minima or saddles. RPBE has no dispersion term, so can put a state that dispersion binds, as it does a large adsorbed molecule, far too high.", "form": "Its form is the product of a first reaction on the clean face: scission of its O–H bond, in whose relaxed product other bonds changed too (C–O parted). Our rule on r²SCAN+rVV10's rates picked it as the likeliest to last, of the forms that were calculated. The hydrogen that it leaves on the face is taken to go as H₂, with no barrier calculated. The fragment may well go on to lose more, which this layer leaves out.", "search": "Molecules were added one at a time, from 693 starts in all, which the potential PET-MAD (PET-MAD-S 1.6, learned from r²SCAN without spin), with D3(BJ) added, relaxed and ranked. The molecules could change their sites, and evenly spaced starts were tried too. The best were also annealed from 450 K with a second learned potential. At each listed coverage DFT took a few steps from the best few of each search, and relaxed the lowest. A lower packing may exist.", "lower_forms": "In r²SCAN+rVV10, a start from the packing of an inhibitor with other tails found the cell with 1 molecule 0.11 eV lower, the cell with 2 molecules 0.06 eV lower, the cell with 3 molecules 0.14 eV lower and the cell with 4 molecules 0.44 eV lower. DFT relaxed each such form, in which molecules or protons have moved, and perhaps some of the face's own atoms and bonds. The energies below are the lowest forms', but the structures, their other properties and the run times are the first search's."}, "known_errors": ["This method's transition states missed our check against measurements: r²SCAN+rVV10 put 18 of 19, mostly of small molecules on silicon and metals, lower against the gas than experiments do, and was off by 0.38 eV on average (76% of their mean size, or 3.7 decades in a rate at 250 °C), and rev-vdW-DF2 by 0.30 eV (59%). A second check judged r²SCAN+rVV10's mean errors by pass marks that we fixed beforehand. Its measurements are mostly of small molecules, and its desorptions mostly of weakly bound ones, near 200 K. The 55 free-energy barriers to desorption from metals were 22% off, mostly too high, which passes, but is no better than guessing one value for all (rev-vdW-DF2 was 30% off, mostly too low, and misses). Without Au and Ag r²SCAN+rVV10's error is 32%, which would miss. The 31 on bare oxides and graphite were 18% off, which passes (rev-vdW-DF2 was 29% off, and misses). The 20 prefactors of desorption were 1.5 decades off, mostly too high, which only just passes, but is no better than guessing one value for all. The 16 free-energy barriers to a first reaction on metals were 26% off, mostly too low, which misses (rev-vdW-DF2 was 26% off, mostly too low, and misses). The 14 free-energy barriers to a layer's decomposition on metals were 51% off, mostly too high, which misses, and is no better than guessing one value for all (rev-vdW-DF2 was 50% off, and misses). The worst was four times too high, in a perfect layer that left its fragments no free site, and 3 more layers gave no value. The 10 chances that a precursor reacts at a collision were 4.2 decades off, too high in 8, which misses, and is no better than guessing one value for all (rev-vdW-DF2 was 4.0 decades off, too high in 8, and misses). About half of those references are our estimates from the dose that saturates a face, whereas the calculation is for its best site. The 12 chances that H₂ or CH₄ reacts at a collision with a metal were 1.6 decades off, too high in 12, which passes (rev-vdW-DF2 was 1.0 decades off, too high in 10, and passes). The 43 full layers' densities were 27% off, which misses. On metals the outcome was right for 42 of 43 molecules that react on heating, and 18 of 27 that leave whole, which misses. Another 5 of its slowest cases hadn't ended. No rate was checked for a precursor of Mo, Ru or Hf, on a native oxide, or for any precursor on a layer.", "Of 30 random early layers that were searched again, twice as hard and from another seed, 28 (nine on conductors) were compared in r²SCAN+rVV10, as the other two had since been given another form. The full layer's count changed in 10 (36%), by one molecule in seven and by two in three, so its density is rough. At the same coverage the mean energy of adding moved by 0.05 eV on average (4% of its mean size), either way. The first molecule's moved by over 0.1 eV in five, and by 0.69 eV (32%) at most.", "Every molecule takes one form, that of the first on the clean face, and counts only if it lies about as close to the face as that. Later reactions, such as further bonds to the face or cross-links, are left out, as are the barriers to adding each molecule. The cell holds a whole number of molecules, so the density comes in steps of 0.65 per nm². A real layer has disorder and gaps that so small a cell can't show.", "Energies are electronic ones, extrapolated to no smearing, with no zero-point, thermal or entropy terms and no spin–orbit coupling. They hold for this slab and coverage, and the slab's size wasn't varied for this case.", "These are calculated steps on ideal slabs, and no forecast of whether or where a film grows, even where the methods agree. A rule that we built on such steps called 22 of 50 published cases of selective deposition rightly (44%), where always saying “no selectivity” gets 25."], "doubts": ["Some of these results are doubtful; see the notes after them."], "coverages": {"about": "An energy of adding is the equation's, for each molecule that was added since the row before, and is negative where that is favourable. Heights are those of each molecule's top atom above the clean face's four highest heavy atoms. The hidden share and the widest opening (a circle's diameter) are of the molecules' van der Waals spheres, seen from straight above. The spacing is the mean distance to the nearest molecule's foot. Charges are Bader's, for each molecule's largest fragment. All but the energies are r²SCAN+rVV10's.", "in_order": [{"molecules": 0, "per_nm2": 0.0, "dipole_e_Å": 0.1, "work_function_eV": 4.76}, {"molecules": 1, "per_nm2": 0.7, "energy_of_adding_eV": {"r²SCAN+rVV10": -4.49, "rev-vdW-DF2": -4.17, "optB88-vdW": -4.26, "RPBE": -2.82}, "bonds_to_the_face": {"O–Mo": {"for_each_molecule": 2.0, "mean_Å": 2.11}, "C–Mo": {"for_each_molecule": 3.0, "mean_Å": 2.28}}, "heights_Å": [3.8], "spacing_Å": 13.0, "hidden_share": 0.18, "widest_opening_Å": 8.6, "charge_e": -1.42, "dipole_e_Å": -0.09, "work_function_eV": 4.98}, {"molecules": 2, "per_nm2": 1.3, "bonds_to_the_face": {"O–Mo": {"for_each_molecule": 2.0, "mean_Å": 2.1}, "C–Mo": {"for_each_molecule": 3.0, "mean_Å": 2.27}}, "heights_Å": [3.7, 3.7], "spacing_Å": 5.4, "hidden_share": 0.37, "widest_opening_Å": 5.5, "charge_e": -1.41, "dipole_e_Å": -0.24, "work_function_eV": 5.14}, {"molecules": 3, "per_nm2": 2.0, "bonds_to_the_face": {"O–Mo": {"for_each_molecule": 2.3, "mean_Å": 2.16}, "C–Mo": {"for_each_molecule": 3.0, "mean_Å": 2.27}}, "heights_Å": [3.7, 3.9, 3.9], "spacing_Å": 4.1, "hidden_share": 0.54, "widest_opening_Å": 3.9, "charge_e": -1.37, "dipole_e_Å": -0.42, "work_function_eV": 5.33}, {"molecules": 4, "per_nm2": 2.6, "bonds_to_the_face": {"O–Mo": {"for_each_molecule": 2.2, "mean_Å": 2.17}, "C–Mo": {"for_each_molecule": 2.8, "mean_Å": 2.25}, "F–Mo": {"for_each_molecule": 0.2, "mean_Å": 2.43}}, "heights_Å": [3.6, 3.7, 3.7, 3.8], "spacing_Å": 5.2, "hidden_share": 0.71, "widest_opening_Å": 2.6, "charge_e": -1.29, "dipole_e_Å": -0.57, "work_function_eV": 5.51}, {"molecules": 5, "per_nm2": 3.3, "bonds_to_the_face": {"O–Mo": {"for_each_molecule": 2.6, "mean_Å": 2.18}, "C–Mo": {"for_each_molecule": 3.0, "mean_Å": 2.27}}, "heights_Å": [3.7, 3.8, 3.9, 3.9, 4.0], "spacing_Å": 4.3, "hidden_share": 0.81, "widest_opening_Å": 2.9, "charge_e": -1.28, "dipole_e_Å": -0.94, "work_function_eV": 5.93}, {"molecules": 6, "per_nm2": 3.9, "is": "the full layer", "bonds_to_the_face": {"O–Mo": {"for_each_molecule": 2.5, "mean_Å": 2.18}, "C–Mo": {"for_each_molecule": 2.8, "mean_Å": 2.26}}, "heights_Å": [3.8, 3.8, 3.8, 3.9, 3.9, 3.9], "spacing_Å": 4.0, "hidden_share": 0.93, "widest_opening_Å": 1.3, "charge_e": -1.19, "dipole_e_Å": -1.11, "work_function_eV": 6.12}, {"molecules": 7, "per_nm2": 4.6, "is": "one more than the full layer", "bonds_to_the_face": {"O–Mo": {"for_each_molecule": 2.1, "mean_Å": 2.13}, "C–Mo": {"for_each_molecule": 2.6, "mean_Å": 2.25}}, "heights_Å": [3.7, 3.7, 3.8, 3.9, 3.9, 4.0, 4.0], "spacing_Å": 3.7, "hidden_share": 0.98, "widest_opening_Å": 0.5, "charge_e": -1.07, "dipole_e_Å": -1.33, "work_function_eV": 6.39}]}, "full_layer": {"criterion": "By our own criterion the layer is full once further molecules would each gain over 2.0 eV less than the first, on average. That is, roughly and within bounds of our own, how much more weakly a molecule could bind and still be taken up and stay at 200 °C.", "molecules": 6, "per_nm2": 3.9, "count_by_each_method_among_the_listed_coverages": {"r²SCAN+rVV10": 6, "rev-vdW-DF2": 6, "optB88-vdW": 6, "RPBE": 5}}, "values": [{"quantity": "the energy of adding the first molecule", "eV": {"r²SCAN+rVV10": -4.49, "rev-vdW-DF2": -4.17, "optB88-vdW": -4.26, "RPBE": -2.82}, "agreement": "The slab's 3 methods with dispersion agree on the sign, and span 0.32 eV, or 7% of r²SCAN+rVV10's value. RPBE, without dispersion, has the same sign as r²SCAN+rVV10."}, {"quantity": "the mean energy of adding a molecule, up to the full layer", "eV": {"r²SCAN+rVV10": -3.87, "rev-vdW-DF2": -3.49, "optB88-vdW": -3.58, "RPBE": -2.0}, "agreement": "The slab's 3 methods with dispersion agree on the sign, and span 0.38 eV, or 10% of r²SCAN+rVV10's value. RPBE, without dispersion, has the same sign as r²SCAN+rVV10."}], "notes": ["On a 3×3 mesh of k-points, r²SCAN+rVV10 moves the first molecule's energy by +0.00 eV (0%).", "On a 3×3 mesh of k-points, r²SCAN+rVV10 moves the full layer's mean energy by +0.02 eV (0%)."], "structure": {"about": "The full layer as r²SCAN+rVV10 relaxed it, in Å, without the hydrogens on carbon. The vacuum lies along +z.", "cell_in_the_plane": [[12.96, 0.0], [-6.1, 11.86]], "molecules": ["O -0.05 11.36 14.05; C 0.93 12.35 14.19; C 1.27 12.47 15.66; F 1.57 11.28 16.19; F 2.33 13.28 15.82; F 0.24 12.98 16.35; O 2.25 9.27 13.83", "O -2.92 6.93 14.25; C -3.22 5.57 14.21; C -3.69 5.17 15.59; F -4.65 5.98 16.05; F -4.20 3.91 15.55; F -2.69 5.18 16.47; O 3.75 1.68 13.85", "O 2.21 5.50 14.37; C 3.01 4.44 14.33; C 3.79 4.21 15.62; F 4.98 3.61 15.34; F 4.07 5.33 16.29; F 3.12 3.39 16.44; O -2.15 9.20 13.84", "O 4.53 7.14 14.09; C 5.35 8.27 14.25; C 5.39 8.67 15.73; F 4.33 8.22 16.39; F 6.49 8.20 16.32; F 5.40 10.01 15.83; O 6.76 4.97 13.80", "O 0.69 -1.54 14.21; C 1.84 -0.73 14.24; C 2.44 -0.77 15.65; F 1.84 0.07 16.49; F 2.33 -2.01 16.16; F 3.74 -0.45 15.61; O 0.07 7.02 13.86", "O 4.66 12.68 14.16; C 6.00 13.15 14.16; C 6.26 13.64 15.57; F 5.37 14.58 15.93; F 6.17 12.65 16.46; F 7.49 14.19 15.66; O -0.36 4.25 13.88"], "atoms_of_the_face_that_they_are_bonded_to": "Mo 6.13 6.57 12.69; Mo 4.20 11.38 12.61; Mo 3.85 8.75 12.66; Mo 3.43 5.95 12.67; Mo 7.91 1.65 12.63; Mo 1.60 10.81 12.64; Mo 1.15 8.11 12.58; Mo 0.78 5.43 12.72; Mo 5.73 3.80 12.59; Mo 5.29 1.14 12.68; Mo -1.10 10.26 12.53; Mo -1.51 7.62 12.80; Mo -1.95 4.73 12.72; Mo 3.01 3.22 12.65; Mo 2.59 0.55 12.63; Mo -3.76 9.71 12.66; Mo 8.78 6.98 12.62; Mo 8.38 4.36 12.73; Mo 0.29 2.72 12.69; Mo 0.14 0.00 12.75; Mo 6.52 9.14 12.69; Mo 10.55 2.23 12.67"}, "notes_on_the_results": {"doubts": ["A lone molecule's first product reacted further as DFT relaxed it, and the layer is of what it became. In a crowded layer that might not happen."]}, "run_times": ["search for a layer's packing with the learned potential PET-MAD and D3(BJ), 8 runs (95 to 144 atoms): 230 to 420 s each on 32 vCPUs (AMD EPYC, Intel Xeon).", "r²SCAN+rVV10 relaxation, with the learned potential PET-MAD choosing the steps, 4 runs (88 to 123 atoms): 155 to 323 s each on 16 vCPUs (AMD EPYC).", "r²SCAN+rVV10 single point, with a search for lower electronic states, 11 runs (88 to 137 atoms): 1,009 to 3,482 s each on 16 vCPUs (AMD EPYC, Intel Xeon).", "anneals by molecular dynamics, and relaxations with a learned potential, and not DFT, 7 runs (95 to 137 atoms): 121 to 165 s each on one shared H100.", "r²SCAN+rVV10 start of a relaxation, with the learned potential PET-MAD choosing the steps, 35 runs (95 to 137 atoms): 198 to 2,229 s each on 16 vCPUs (AMD EPYC, Intel Xeon).", "r²SCAN+rVV10 relaxation of a molecule in the DFT code, with the learned potential PET-MAD choosing the steps, 2 runs (2 to 8 atoms): 24 to 36 s each on 8 vCPUs (AMD EPYC, Intel Xeon).", "r²SCAN+rVV10 single point of a molecule in the DFT code, with a search for lower electronic states, 2 runs (2 to 8 atoms): 29 to 43 s each on 8 vCPUs (AMD EPYC, Intel Xeon).", "search for a layer's weakest molecule with the learned potential PET-MAD and D3(BJ) (130 atoms): 50 s on 16 vCPUs (Intel Xeon).", "rev-vdW-DF2 single point, with a search for lower electronic states, 8 runs (88 to 137 atoms): 602 to 3,002 s each on 16 vCPUs (AMD EPYC, Intel Xeon).", "optB88-vdW single point, with a search for lower electronic states, 8 runs (88 to 137 atoms): 434 to 1,737 s each on 16 vCPUs (AMD EPYC, Intel Xeon).", "RPBE single point, with a search for lower electronic states, 8 runs (88 to 137 atoms): 471 to 2,071 s each on 16 vCPUs (AMD EPYC, Intel Xeon).", "rev-vdW-DF2 single point of a molecule in the DFT code, with a search for lower electronic states, 2 runs (2 to 8 atoms): 18 to 44 s each on 8 vCPUs (AMD EPYC, Intel Xeon).", "optB88-vdW single point of a molecule in the DFT code, with a search for lower electronic states, 2 runs (2 to 8 atoms): 18 to 43 s each on 8 vCPUs (AMD EPYC, Intel Xeon).", "RPBE single point of a molecule in the DFT code, with a search for lower electronic states, 2 runs (2 to 8 atoms): 11 to 14 s each on 8 vCPUs (AMD EPYC, Intel Xeon).", "r²SCAN+rVV10 single point, with a search for lower electronic states, 2 runs (95 to 130 atoms): 1,171 to 3,100 s each on 32 vCPUs (Intel Xeon)."]}